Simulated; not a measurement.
{"formula": "Rb2PaBr4Cl2", "space_group": "C2/m", "property": "effective masses", "method": {"name": "r²SCAN+rVV10 without spin–orbit coupling or phonons, as the bare bands' conductivity masses, averaged over each edge's carriers at 300 K", "program": "The DFT code and BoltzTraP2 26.3.1"}, "notes": ["A carrier's mass is the harmonic mean over directions.", "The distance to the next band is the least at one k-point, among the states within 0.1 eV of the edge.", "A density-of-states mass is that of one band with both spins which would hold as many carriers.", "The moments are held in their order, which a real crystal may have lost at 300 K. Another order, even of nearly the same energy, can halve or double a heavy mass.", "Values are capped at 50 mₑ. A heavier mass is only rough, and the interpolation's noise can make it far too light.", "In reality an actinide's 5f bands are much changed by spin–orbit coupling and by correlation, which are left out, so the figures for any edge that is made of them are only a rough guide.", "Coordinates of k are in the reciprocal axes of the conventional cell.", "The remaining notes are on the crystal's structure and ground state.", "Few compounds of Pa have been made, so a missing competing phase is likelier than usual.", "A partly filled 5f shell has several states in r²SCAN, and a calculation can end in one that is up to 0.1 eV per atom above the lowest, with another gap and another ranking of the magnetic orders.", "r²SCAN puts the filled 5f levels of protactinium too high and the empty ones too low, so the real gap may be much wider than r²SCAN's, as it was by 1.5 to 2 eV in our tests of three dioxides.", "With spin–orbit coupling a gap in r²SCAN+rVV10 is usually too narrow, so it needn't be nearer the real one than the gap without.", "r²SCAN+rVV10 can choose the wrong magnetic order, or give one to a crystal that really has none."], "caution": "Some of these results are doubtful; see the notes after them.", "structure": {"cell": {"a": 12.766, "b": 7.732, "c": 6.19, "beta": 95.55}, "sites": [["Rb", "4i", 0.3401, 0, 0.7221], ["Pa", "2a", 0, 0, 0], ["Br", "8j", 0.0999, 0.261, 0.7802], ["Cl", "4i", 0.1596, 0, 0.2971]], "relaxed_in": "r²SCAN+rVV10", "starting_structure": "a calculated one from the Alexandria database"}, "values": {"electron_mass_mₑ": 8.6, "electron_masses_by_direction_mₑ": {"along b": 3.3, "along a": 22, "normal to the ab plane": "over 50"}, "electron_density_of_states_mass_mₑ": 10, "effective_density_of_conduction_states_at_300_K_per_cm3": 8.1e+20, "conduction_bottom_at": "zone-boundary point k = (0.5, 0.5, 0)", "distance_to_the_next_conduction_band_of_its_spin_eV": 0.0, "distance_to_the_conduction_bottom_of_the_other_spin_eV": 0.45, "hole_mass_mₑ": "over 50", "hole_masses_by_direction_mₑ": {"along c": "over 50", "along b": "over 50", "normal to the bc plane": "over 50"}, "hole_density_of_states_mass_mₑ": 20, "effective_density_of_valence_states_at_300_K_per_cm3": 2.3e+21, "valence_top_at": "zone-boundary point k = (0.5, 0.5, 0)", "distance_to_the_next_valence_band_of_its_spin_eV": 2.47, "distance_to_the_valence_top_of_the_other_spin_eV": 2.49}, "ground_state": {"method": "r²SCAN+rVV10", "program": "dft", "energy_above_hull_meV_per_atom": 0, "magnetic_order": "ferromagnetic", "kind_of_order_is_decided_in_this_method": false}, "notes_on_the_results": {"notes": ["Electrons, whose edge lies at the zone-boundary point k = (0.5, 0.5, 0): 3.32 mₑ along b, 21.7 along a and 480 normal to the ab plane, with a harmonic mean of 8.59. Their density-of-states mass, that of one band with both spins which would hold as many carriers as all their valleys do, is 10.2 mₑ. At the edge's own wavevector, the next band of its spin lies 0.15 eV higher. Among the states within 0.1 eV of the edge, that vertical distance falls to zero. The other spin's edge lies about 0.45 eV higher.", "Holes, whose edge lies at the zone-boundary point k = (0.5, 0.5, 0): 190 mₑ along c, 1800 along b and 6000 normal to the bc plane, with a harmonic mean of 500. Their density-of-states mass, that of one band with both spins which would hold as many carriers as all their valleys do, is 20.4 mₑ. At the edge's own wavevector, the next band of its spin lies 2.78 eV lower. Among the states within 0.1 eV of the edge, that vertical distance falls to about 2.47 eV. The other spin's edge lies about 2.49 eV lower.", "The gap of these bands, 1.22 eV, is well under HSE06's, 3.32, so their edges may be other states than the real ones, or have other shapes.", "The remaining notes are on the crystal's structure and ground state.", "The ground state's moments on protactinium are the spins alone, without the orbital moments that spin–orbit coupling brings. The real moments on protactinium, and their order, may be quite different, or they may vanish.", "The magnetic order is undecided, since the lowest states are too close to rank with confidence.", "The gap depends on the order: in r²SCAN+rVV10 and on the same k-points, another state, with opposed spins and no net moment, has a gap that is 0.06 eV wider."], "on_the_method": {"known_error": "We have no test on magnets or on bands as narrow as its electrons' and holes', whose masses depend strongly on the functional, and whose real carriers often hop as small polarons."}}, "run_times": {"this_property": ["r²SCAN+rVV10 single point with band energies, 6 runs (9 atoms, 144 k-points, spin-polarised): from 15 s (bands at 57 k-points) to 40 s (bands at 320 k-points) on 16 vCPUs (Intel Xeon), summing to 2.9 min.", "BoltzTraP2, band interpolation and Boltzmann transport (9 atoms, 9 bands, 385 irreducible k-points): 4 s on 4 vCPUs (AMD EPYC).", "Together these used 46 vCPU-minutes."]}}